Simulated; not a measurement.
{"formula": "GaAlP2", "space_group": "R3m", "property": "point defect", "of": {"defect": "P on Ga's site"}, "method": {"name": "r²SCAN supercell at one k-point, searched from several starting structures in PBEsol, corrected for its size, and set against HSE06's band edges", "program": "VASP 6.6.1, with our DFT code for the band edges and the permittivity, and pydefect 0.10.1 for the correction", "known_error": "This sort of defect wasn't checked systematically, but donors' levels deeper than 0.1 eV were 0.4 eV from measured ones on average, and anion vacancies' 0.6 eV; formation energies were 0.5 eV off for Schottky and Frenkel pairs, nearly all in halides, and a like calculation of neutral oxygen vacancies was 0.8 eV off."}, "notes": ["Charges from +2 to −2 were calculated, in a supercell of 48 atoms whose images lie 10.2 Å apart. There, at one mean-value k-point, away from Γ, VASP relaxed 16 defect structures with PBEsol, and then, with r²SCAN, the best at each charge that the defect held. A relaxation stops, often at its first step in the second functional, once it is predicted to gain under 4 meV more in the first or 8 meV in the second, and that gain is counted. One that runs out of steps may have up to 50 meV left. The size correction (after Kumagai and Oba) uses a static permittivity of 10.4 to 10.5 by axis.", "The remaining notes are on the crystal's structure and ground state.", "The gap in r²SCAN is typically 20 to 30% too narrow, by our tests."], "caution": "Some of these results are doubtful; see the notes after them.", "structure": {"cell": {"a": 3.866, "c": 18.936}, "sites": [["Ga", "3a", 0, 0, 0], ["Al", "3a", 0, 0, 0.4997], ["P", "3a", 0, 0, 0.125], ["P", "3a", 0, 0, 0.6249]], "relaxed_in": "r²SCAN", "starting_structure": "a guess, made by putting other elements into another crystal's structure, and relaxing or resizing it with learned potentials"}, "values": {"host_band_gap_eV": 2.26, "stable_charges": [2, 1, 0, -1], "transition_levels": [{"charges": "+2/+1", "above_valence_band_eV": 1.14, "below_conduction_band_eV": 1.13}, {"charges": "+1/0", "above_valence_band_eV": 1.34, "below_conduction_band_eV": 0.92}, {"charges": "0/-1", "above_valence_band_eV": 2.1, "below_conduction_band_eV": 0.16}], "formation_energy_with_fermi_level_at_valence_band_top_eV": {"+2": -0.41, "+1": 0.72, "0": 2.06, "-1": 4.17, "-2": 6.69}, "formation_energy_with_fermi_level_in_mid_gap_eV": 1.85, "growth_for_these_energies": {"favours_the_defect": "most", "chemical_potentials_from_elements_at_0_K_eV": {"P": 0.0, "Ga": -1.05}, "in_equilibrium_with": ["elemental P", "solid AlP from the Materials Project"]}, "opposite_growth": {"chemical_potentials_from_elements_at_0_K_eV": {"P": -1.05, "Ga": 0.0}, "in_equilibrium_with": ["elemental Ga", "solid AlP from the Materials Project"], "adds_to_formation_energy_eV": 2.1}, "unpaired_electrons": {"+2": 0, "+1": 1, "0": 0, "-1": 1}, "capture_of_a_carrier": {"charge_before": 1, "captures": "hole", "zero_phonon_line_eV": 1.13, "relaxation_energy_eV": 0.29, "mean_phonon_energy_meV": 37, "huang_rhys_factor": 7.8, "classical_barrier_to_nonradiative_capture_eV": 0.62, "emission_peak_if_radiative_eV": 0.85, "emission_width_at_300_K_eV": 0.31}}, "ground_state": {"method": "r²SCAN", "program": "our DFT code", "energy_above_hull_meV_per_atom": 3, "magnetic_order": "none"}, "notes_on_the_results": {"notes": ["Aligned by the mean electrostatic potential, HSE06's valence-band top lies 0.29 eV below r²SCAN's, and its conduction-band bottom 0.09 eV above r²SCAN's, whose gap is 1.89 eV with the supercell's settings. Unless it is said below, a deep level stays put while those edges move, so its depth changes by that edge's shift.", "At a charge of +2, it has 4 P at 2.25 Å, where Ga had 4 P at 2.37 Å. At a charge of +1, with one unpaired electron and 66% of the atoms' spin on three P, it has 4 P at 2.31 to 2.38 Å, where Ga had 4 P at 2.37 Å. At a charge of 0, it has 3 P at 2.24 Å, where Ga had 4 P at 2.37 Å (of which 1 P is now 3.52 Å away), and lies 1.2 Å off the site. At a charge of −1, with one unpaired electron and 57% of the atoms' spin on two P, it has 3 P at 2.27 to 2.36 Å, where Ga had 4 P at 2.37 Å (of which 1 P is now 3.34 Å away), and lies 1.0 Å off the site.", "These energies put the crystal 3 meV per atom above its competing phases of other formulas, which is within the functional's error, so it is taken as level with them, which narrows the chemical potentials' range or fixes them.", "At a charge of +1 the defect can capture a hole from the valence-band top, which frees 1.13 eV. The atoms then move, by 1.8 amu^½ Å in mass-weighted distance, and give 0.29 eV to phonons, so the emission peaks at 0.85 eV. Of that relaxation, 0.04 eV is the correction for the cell's size, mostly for the ions' polarisation beyond it. The motion and its forces are only those within the cell. By the forces that set off that motion, the phonons' mean energy is 37 meV, and so the Huang–Rhys factor is 7.8. That makes the band 0.24 eV wide at half its height in the cold, and 0.31 eV at 300 K. The two states' parabolas cross 0.62 eV up, which is the classical barrier to capture without light. Any error in HSE06's gap passes into these energies. Stiff modes rule the phonons' mean energy, so the Huang–Rhys factor is a lower bound. In our tests in GaN, this method's emission peaks were 0.15 to 0.9 eV too low.", "With the Fermi level less than 0.21 eV above the valence-band top its energy is below zero, so it would form until it had pushed the Fermi level back.", "The charge +1 is stable by only 0.10 eV, which is within this method's error, so it may not be stable at all. Only the nearest neighbours are listed, so longer bonds may be left out."]}, "run_times": {"this_property": ["Our DFT code, r²SCAN single point (4 atoms, 108 k-points): 4 s on 4 vCPUs (AMD EPYC).", "Our DFT code, HSE06 single point with band energies (4 atoms, 108 k-points, bands at 1 k-point): 13 s on 16 vCPUs (AMD EPYC).", "Our DFT code, r²SCAN single point with band energies (4 atoms, 256 k-points, bands at 4 k-points): 3 s on 4 vCPUs (AMD EPYC).", "Our DFT code, r²SCAN DFPT Γ-point phonons, permittivity and Born charges with their ground state (4 atoms, 196 k-points, further k-points of its own for the field's response): 23 s on 4 vCPUs (AMD EPYC).", "pydefect, finite-size charge corrections, 18 runs: 1 to 2 s each on 4 vCPUs (AMD EPYC), summing to 25 s.", "Its runs, timed or not, include those on the perfect crystal, and any on an element, but not those behind its hull of competing phases."]}}